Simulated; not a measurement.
{"formula": "Ba2Si3O8", "space_group": "P2_1", "property": "point defect", "of": {"defect": "F on O's site", "site": ["O", "2a", 0.1469, 0.356, 0.3475]}, "method": {"name": "HSE06 supercell at one k-point, with the atoms relaxed from where r²SCAN left them after a search in PBEsol, and corrected for its size, with r²SCAN's changes of energy in a larger supercell of 208 atoms", "program": "VASP 6.6.1, with our DFT code for the band gap and the permittivities, and pydefect 0.10.1 for the correction", "known_error": "Twenty donors' levels were 0.13 eV from measured ones on average, but the eight deeper than 0.1 eV were 0.3 off and the worst 1.2; those tests had no larger supercell and no relaxation in the hybrid."}, "notes": ["The remaining notes are on the crystal's structure and ground state.", "The gap in r²SCAN is typically 20 to 30% too narrow, by our tests."], "caution": "Some of these results are doubtful; see the notes after them.", "structure": {"cell": {"a": 12.47, "b": 4.693, "c": 13.992, "beta": 93.49}, "sites": [["Ba", "2a", 0.0819, 0, 0.1107], ["Ba", "2a", 0.083, 0.9547, 0.6112], ["Ba", "2a", 0.356, 0.4678, 0.5308], ["Ba", "2a", 0.3568, 0.4554, 0.0329], ["Si", "2a", 0.1498, 0.0221, 0.3886], ["Si", "2a", 0.1506, 0.9311, 0.8884], ["Si", "2a", 0.2236, 0.4323, 0.7752], ["Si", "2a", 0.224, 0.5289, 0.2758], ["Si", "2a", 0.4715, 0.5256, 0.812], ["Si", "2a", 0.475, 0.5268, 0.3123], ["O", "2a", 0.0293, 0.9531, 0.4153], ["O", "2a", 0.0309, 0.0097, 0.9152], ["O", "2a", 0.1409, 0.6031, 0.8424], ["O", "2a", 0.1469, 0.356, 0.3475], ["O", "2a", 0.184, 0.8576, 0.2898], ["O", "2a", 0.1898, 0.1003, 0.7923], ["O", "2a", 0.213, 0.4494, 0.1659], ["O", "2a", 0.2135, 0.499, 0.6644], ["O", "2a", 0.2352, 0.9539, 0.9787], ["O", "2a", 0.2347, 0.9815, 0.4778], ["O", "2a", 0.3428, 0.49, 0.8272], ["O", "2a", 0.3457, 0.4971, 0.3253], ["O", "2a", 0.4649, 0.9468, 0.5886], ["O", "2a", 0.4657, 0.9443, 0.0901], ["O", "2a", 0.4962, 0.8587, 0.7855], ["O", "2a", 0.4986, 0.3592, 0.7136]], "relaxed_in": "r²SCAN", "starting_structure": "a calculated one from the Materials Project"}, "values": {"host_band_gap_eV": 6.29, "stable_charges": [1, -1], "transition_levels": [{"charges": "+1/-1", "above_valence_band_eV": 3.93, "below_conduction_band_eV": 2.37}]}, "ground_state": {"method": "r²SCAN", "program": "our DFT code", "energy_above_hull_meV_per_atom": 0, "magnetic_order": "none"}, "notes_on_the_results": {"notes": ["Charges from +1 to −1 were calculated, in a supercell of 104 atoms whose images lie 9.4 Å apart. There, at one mean-value k-point, away from Γ, VASP relaxed 29 defect structures with PBEsol, and then, with r²SCAN, the best at each charge that the defect held. A relaxation stops, often at its first step in the second functional, once it is predicted to gain under 4 meV more in the first or 8 meV in the second, and that gain is counted. One that runs out of steps may have up to 50 meV left. The size correction (after Kumagai and Oba) uses a static permittivity of 6.8 to 10.0 by axis. Each of three sites of O had its own search through the charges. The numbers here are for the site O4, on which the defect costs least in r²SCAN, to within 0.05 eV, at a charge of −1. Of the 16 sites that O has, only three were calculated.", "VASP then relaxed the perfect cell and three of the defect's structures in HSE06, on the same lattice. The perfect cell's atoms moved by up to 0.02 Å, which gained 0.03 eV, and the defect's structures were given the same moves beforehand. The valence-band top is the perfect cell's highest level, moved by r²SCAN's step from its k-point to the true top. The gap of 6.29 eV is HSE06's by our DFT code on r²SCAN's structure, plus the 0.01 eV by which relaxing widened it at the cell's k-point.", "With r²SCAN, VASP also relaxed the states that are stable or nearly so in a larger supercell, of 208 atoms whose images lie 15.6 Å apart, and corrected them likewise. That changed their energies by −0.03 eV at +1, −0.02 eV at 0 and +0.07 eV at −1. HSE06 wasn't run in that cell, and its energies at those charges are given the same changes.", "As the Fermi level rises through the gap, the defect's charge goes from +1 to −1. (+1/−1) lies 3.93 eV above the valence-band top and 2.37 eV below the conduction-band bottom. It takes more than one electron at once (negative U), and there the charge 0 lies 0.83 eV higher.", "Counting from the valence-band top, the study from r²SCAN's energies, in HSE06's gap of 6.28 eV on r²SCAN's structure, has (+1/−1) at 3.85 eV.", "At a charge of +1, it has 2 Si at 1.75 to 1.83 Å, where O had 2 Si at 1.65 Å. At a charge of −1, it has 3 Si at 2.57 to 3.03 Å, 4 Ba at 2.69 to 2.95 Å and 7 O at 2.74 to 2.92 Å, where O had 2 Si at 1.65 Å and 3 O at 2.53 to 2.71 Å, and lies 2.0 Å off the site.", "The defect's own relaxation in HSE06 gained 0.03 eV at +1, 0.03 eV at 0 and 0.02 eV at −1.", "The levels on the other sites are only for information, and are from r²SCAN's energies in the first supercell, counted from HSE06's valence-band top. On O9 it costs 1.68 eV less in mid-gap, and has (+1/0) at 4.78 eV; (0/−1) unsettled at 5.12 eV. On O16 it costs 0.26 eV more in mid-gap, and has (+1/−1) at 3.78 eV.", "At a charge of −1 it has moved so far that it is really an interstitial beside a vacancy. Only the nearest neighbours are listed, so longer bonds may be left out. An element's sites are numbered in the order in which the structure lists them.", "HSE06 often makes so wide a gap too narrow, by a few tenths of an eV or, in the widest, by over 2 eV, so levels may lie further from one edge or both than is given, and one just inside the true gap may be missed."]}, "run_times": {"this_property": ["Our DFT code, r²SCAN single point (52 atoms, 12 k-points): 16 s on 16 vCPUs (AMD EPYC).", "Our DFT code, HSE06 single point with band energies (52 atoms, 6 k-points, bands at 6 k-points): 6.8 min on 32 vCPUs (AMD EPYC).", "Our DFT code, r²SCAN single point with band energies (52 atoms, 30 k-points, bands at 4 k-points): 24 s on 16 vCPUs (AMD EPYC).", "Our DFT code, r²SCAN DFPT Γ-point phonons, permittivity and Born charges with their ground state (52 atoms, 12 k-points, further k-points of its own for the field's response): 7.2 min on 16 vCPUs (AMD EPYC).", "pydefect, finite-size charge corrections, 34 runs: 2 to 4 s each on 4 vCPUs, summing to 93 s.", "Its runs, timed or not, include those on the perfect crystal, and the semilocal search for the defect's structures."]}}